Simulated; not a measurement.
{"material": "amorphous SiO₂/largely crystalline HfO₂ with an oxide layer of 75% Ga and 25% Sn", "family": "dipole layers between amorphous silica and largely crystalline hafnia", "design": {"dopant": "Ga", "codopant": "Sn", "share": 25}, "added_cations_1e14_per_cm2": {"Ga": 5.44, "Sn": 1.81}, "method": "Learned potentials made this structure. NEP89 quenched the two films, and PET-MAD relaxed them, and then, with every mass set to 25 u, melted the middle of the stack at 5000 K, held it at 3200 K for 4.5 ps, cooled it to 1400 K in 9 ps and then to 100 K, and relaxed it. r²SCAN at 500 eV (PAW, Γ point, dipole correction) then relaxed it for up to 12 steps, towards 0.12 eV/Å. Atoms tagged 0 stayed where the potentials put them, and those tagged 2 moved as one body. The undoped stacks' and crystalline oxides' values were calculated beforehand in the DFT code, with the same PAW files. A threshold shift is the vacuum step of a blank, which is the same stack with a layer of HfO₂, less this stack's.", "check_against_measurements": "This method missed its check: for six elements, differences between mean shifts were 0.32 V off, where 0.25 was allowed and predicting no change gives 0.44. That supports a large change's direction, and not its size. The other quantities are unchecked. No measured shift was compared for Ga. No measured shift was compared for Sn.", "limits": "There is no silicon channel, gate metal or fixed charge, and the layer was put at the interface by hand. The potentials have no explicit long-range electrostatics. PET-MAD's energies favour large dipoles more than r²SCAN's do, so it probably exaggerates differences between layers. The slab's free faces can set its gap. The melt's height is fixed by an assumed volume for each oxide, which the added thickness mostly repeats.", "note": "This is one small glass. Its step scatters from glass to glass by 0.6 to 1.2 V, depending on the layer, so only the mean of many is a prediction. A state's shares are as the DFT code divides it among the atoms, and another division would give other shares.", "zero_of_the_shifts": "The blank only adds HfO₂ to HfO₂, which should shift nothing, yet its vacuum step lies 0.26 ± 0.05 V from that of the stack with no layer, for an unknown cause. So the zero of these shifts is unsure by about that much, and those from the blank were mostly more negative than the measured ones.", "threshold_shift_of_all_cells_V": {"mean": 0.078, "standard_error": 0.067, "cells": 119, "mean_from_the_stack_with_no_layer": 0.344}, "r2SCAN": {"vacuum_step_hafnia_less_silica_eV": -2.494, "slab_gap_eV": 3.22, "highest_filled_state_shares": {"O": 0.95, "Si": 0.02, "Hf": 0.0, "Sn": 0.0, "Ga": 0.02}, "lowest_empty_state_shares": {"O": 0.58, "Si": 0.06, "Hf": 0.03, "Sn": 0.26, "Ga": 0.07}, "threshold_shift_V": 1.528, "largest_force_left_eV_per_angstrom": 0.106, "dopants": {"Ga": {"effective_coordination_number": 3.96, "oxygen_bond_angstrom": 1.853, "share_of_its_oxygens_on_Si": 0.59, "share_of_its_oxygens_on_Hf": 0.18}, "Sn": {"effective_coordination_number": 4.43, "oxygen_bond_angstrom": 1.98, "share_of_its_oxygens_on_Si": 0.78, "share_of_its_oxygens_on_Hf": 0.22}}, "Si_O_Si_bridges": 39, "oxygens_on_one_Si": 18, "O_O_bonds": 0}, "HSE06_on_that_structure": {"vacuum_step_hafnia_less_silica_eV": -2.656, "slab_gap_eV": 4.35}, "structure_from_the_learned_potentials": {"cell_angstrom": [10.5, 10.5, 29.0], "elements": "O Si Si Si O O O Si O O O O O O O Si O O Si Si O O Si O O Si O O Si O Si O Si O Si O O O Si O O O O O Si Si O O O Si O O O O Si O O Si O O O O O Si O Si O Si Si Si O O O O Hf O O O Hf Hf O Hf O Hf Hf O O Hf O O O O Hf O O O O Hf Hf O O O Hf O O Hf O O O O Hf O Hf Hf O O Hf Hf Hf O O O O O O O O O Hf O O Hf Hf Hf Hf O O O O Hf O O O O Sn O Ga O Ga O O O Ga O O O O Ga O Ga O Sn O O Ga", "tags": "000101011001010100111011011100010111100000010000100101010111101011000101121212111112222212121112122222221121222112121211212212111121221211222111111111111111111111111", "positions_angstrom": [[7.743, 0.365, 5.665], [9.655, 6.299, 8.284], [7.18, 1.645, 6.54], [10.458, 6.757, 11.065], [1.966, 5.513, 5.867], [2.754, 4.114, 9.767], [10.245, 7.582, 7.499], [1.784, 8.874, 10.25], [0.507, 9.889, 10.566], [6.762, 8.245, 5.47], [7.498, 1.3, 8.118], [9.732, 1.754, 10.498], [8.402, 5.485, 7.633], [5.412, 10.118, 12.115], [0.429, 5.288, 8.205], [6.517, 2.648, 15.068], [3.124, 0.401, 6.891], [3.268, 7.054, 7.629], [9.426, 7.919, 15.993], [1.818, 1.058, 12.918], [2.238, 2.281, 13.83], [9.973, 4.476, 5.914], [3.854, 4.938, 10.673], [4.052, 8.15, 13.477], [5.882, 6.712, 7.458], [9.943, 4.646, 13.132], [10.205, 7.754, 12.305], [7.208, 10.007, 10.191], [1.796, 0.036, 7.761], [5.55, 1.588, 6.341], [4.544, 6.226, 8.216], [1.306, 7.347, 10.34], [3.195, 3.532, 8.308], [9.369, 6.687, 9.837], [8.714, 2.454, 11.576], [0.491, 0.249, 13.348], [7.711, 1.233, 12.067], [1.057, 1.199, 8.656], [6.973, 10.341, 8.667], [4.412, 6.795, 5.331], [4.245, 4.676, 7.834], [9.366, 8.758, 5.479], [4.045, 2.17, 8.416], [3.01, 5.501, 14.435], [7.913, 9.271, 6.06], [8.308, 4.665, 6.236], [7.144, 5.593, 5.432], [2.264, 9.379, 8.807], [8.67, 5.508, 13.632], [2.872, 6.86, 6.052], [5.365, 10.351, 8.309], [4.603, 6.179, 9.818], [7.734, 9.245, 7.708], [3.042, 9.132, 11.244], [6.051, 6.814, 5.846], [1.761, 1.457, 11.342], [7.751, 3.126, 6.21], [7.0, 10.31, 11.763], [0.25, 7.253, 15.435], [3.178, 0.12, 13.359], [0.529, 4.68, 14.335], [1.903, 3.441, 7.296], [9.138, 9.22, 15.092], [0.908, 4.65, 6.773], [0.048, 5.299, 11.754], [3.985, 9.45, 12.495], [0.64, 10.018, 6.79], [0.274, 8.526, 6.299], [4.538, 0.976, 7.459], [0.628, 1.01, 10.232], [1.712, 7.989, 5.661], [7.802, 9.229, 12.624], [5.911, 2.203, 17.885], [2.228, 5.845, 21.848], [9.999, 2.201, 19.46], [10.201, 2.35, 21.641], [0.793, 5.988, 17.898], [2.229, 9.346, 21.85], [4.756, 2.292, 19.524], [4.781, 5.92, 19.508], [6.72, 9.371, 18.062], [10.104, 5.967, 19.529], [7.434, 1.506, 15.828], [3.694, 9.344, 23.248], [6.359, 0.601, 22.146], [7.474, 2.352, 21.849], [4.946, 5.85, 21.664], [6.359, 7.599, 22.146], [2.788, 2.44, 19.273], [4.989, 0.598, 23.621], [2.074, 4.323, 16.363], [7.805, 4.101, 23.665], [10.156, 9.287, 19.442], [6.135, 4.098, 20.035], [0.529, 4.106, 19.899], [7.471, 9.351, 21.851], [0.779, 0.581, 20.018], [3.694, 2.344, 23.248], [8.951, 2.35, 23.229], [10.244, 7.6, 23.596], [7.803, 0.602, 23.664], [10.2, 5.849, 21.641], [3.693, 5.844, 23.246], [4.946, 9.35, 21.665], [0.918, 7.61, 20.005], [2.092, 0.786, 18.17], [2.546, 7.594, 23.664], [9.396, 8.37, 17.575], [2.546, 4.095, 23.664], [4.99, 7.596, 23.621], [1.115, 0.595, 22.129], [6.061, 6.068, 17.937], [2.172, 7.535, 18.265], [1.114, 4.094, 22.126], [3.993, 7.93, 18.969], [2.546, 0.594, 23.669], [6.852, 4.136, 18.058], [8.951, 5.848, 23.228], [2.148, 4.12, 18.305], [4.352, 4.13, 18.432], [10.245, 4.096, 23.597], [8.874, 7.68, 19.846], [10.242, 0.599, 23.596], [4.99, 4.098, 23.622], [6.23, 7.555, 20.023], [4.947, 2.351, 21.665], [6.23, 0.705, 20.025], [2.842, 7.431, 16.362], [5.273, 9.42, 19.522], [2.805, 5.799, 19.289], [2.229, 2.343, 21.85], [7.57, 7.425, 18.29], [1.114, 7.596, 22.126], [8.95, 9.349, 23.229], [7.388, 0.884, 17.719], [7.473, 5.85, 21.849], [8.317, 2.723, 18.454], [9.015, 0.37, 18.888], [7.804, 7.599, 23.663], [6.359, 4.1, 22.147], [10.2, 9.349, 21.641], [3.929, 0.298, 18.964], [1.298, 9.382, 18.155], [6.919, 3.236, 13.642], [9.65, 9.343, 13.215], [4.878, 9.786, 15.748], [3.968, 0.755, 15.229], [8.061, 6.953, 16.115], [2.18, 3.857, 14.541], [3.207, 5.731, 11.89], [2.589, 0.969, 16.347], [4.961, 2.239, 15.038], [4.252, 6.229, 13.286], [9.648, 3.067, 12.777], [5.368, 6.672, 15.171], [8.438, 5.44, 18.565], [4.9, 3.798, 11.131], [4.347, 8.127, 15.458], [7.818, 3.636, 10.98], [6.408, 4.052, 12.048], [6.797, 4.099, 15.972], [7.056, 5.767, 14.704], [6.008, 5.672, 12.934], [0.708, 2.349, 17.945], [1.621, 6.096, 15.574]]}, "structure_after_r2SCAN": {"cell_angstrom": [10.5, 10.5, 29.0], "elements": "O Si Si Si O O O Si O O O O O O O Si O O Si Si O O Si O O Si O O Si O Si O Si O Si O O O Si O O O O O Si Si O O O Si O O O O Si O O Si O O O O O Si O Si O Si Si Si O O O O Hf O O O Hf Hf O Hf O Hf Hf O O Hf O O O O Hf O O O O Hf Hf O O O Hf O O Hf O O O O Hf O Hf Hf O O Hf Hf Hf O O O O O O O O O Hf O O Hf Hf Hf Hf O O O O Hf O O O O Sn O Ga O Ga O O O Ga O O O O Ga O Ga O Sn O O Ga", "tags": "000101011001010100111011011100010111100000010000100101010111101011000101121212111112222212121112122222221121222112121211212212111121221211222111111111111111111111111", "positions_angstrom": [[7.743, 0.365, 5.665], [9.655, 6.299, 8.284], [7.18, 1.645, 6.54], [10.437, 6.821, 11.08], [1.966, 5.513, 5.867], [2.758, 4.117, 9.768], [10.245, 7.582, 7.499], [1.777, 8.921, 10.262], [0.502, 9.939, 10.575], [6.762, 8.245, 5.47], [7.498, 1.3, 8.118], [9.76, 1.827, 10.533], [8.402, 5.485, 7.633], [5.412, 10.186, 12.147], [0.429, 5.288, 8.205], [6.395, 2.774, 15.153], [3.124, 0.401, 6.891], [3.268, 7.054, 7.629], [9.316, 8.12, 15.999], [1.796, 1.162, 12.911], [2.18, 2.401, 13.824], [9.973, 4.476, 5.914], [3.844, 4.952, 10.679], [3.976, 8.241, 13.473], [5.882, 6.712, 7.458], [9.889, 4.721, 13.169], [10.202, 7.821, 12.335], [7.202, 10.057, 10.205], [1.796, 0.036, 7.761], [5.55, 1.588, 6.341], [4.544, 6.226, 8.216], [1.308, 7.393, 10.384], [3.195, 3.532, 8.308], [9.376, 6.727, 9.833], [8.736, 2.465, 11.641], [0.483, 0.322, 13.33], [7.851, 1.154, 12.16], [1.057, 1.199, 8.656], [6.973, 10.341, 8.667], [4.412, 6.795, 5.331], [4.245, 4.676, 7.834], [9.366, 8.758, 5.479], [4.045, 2.17, 8.416], [2.965, 5.604, 14.463], [7.913, 9.271, 6.06], [8.308, 4.665, 6.236], [7.144, 5.593, 5.432], [2.264, 9.379, 8.807], [8.604, 5.539, 13.714], [2.872, 6.86, 6.052], [5.365, 10.351, 8.309], [4.601, 6.18, 9.82], [7.734, 9.245, 7.708], [3.029, 9.234, 11.249], [6.051, 6.814, 5.846], [1.776, 1.517, 11.329], [7.751, 3.126, 6.21], [7.004, 10.307, 11.785], [0.128, 7.385, 15.499], [3.164, 0.239, 13.37], [0.504, 4.808, 14.348], [1.903, 3.441, 7.296], [9.102, 9.4, 15.055], [0.908, 4.65, 6.773], [-0.032, 5.367, 11.787], [3.961, 9.556, 12.502], [0.64, 10.018, 6.79], [0.274, 8.526, 6.299], [4.538, 0.976, 7.459], [0.635, 1.059, 10.233], [1.712, 7.989, 5.661], [7.76, 9.155, 12.608], [5.746, 2.515, 17.952], [2.021, 6.126, 21.884], [9.856, 2.468, 19.498], [9.994, 2.631, 21.677], [0.622, 6.202, 17.958], [2.022, 9.627, 21.887], [4.562, 2.582, 19.558], [4.601, 6.199, 19.531], [6.543, 9.628, 18.132], [9.93, 6.236, 19.564], [7.287, 1.669, 15.986], [3.487, 9.626, 23.284], [6.152, 0.883, 22.182], [7.267, 2.634, 21.885], [4.739, 6.132, 21.7], [6.152, 7.88, 22.183], [2.597, 2.703, 19.322], [4.782, 0.88, 23.657], [1.957, 4.51, 16.408], [7.598, 4.383, 23.701], [10.004, 9.544, 19.458], [5.946, 4.394, 20.067], [0.358, 4.374, 19.961], [7.264, 9.632, 21.887], [0.62, 0.841, 20.058], [3.487, 2.625, 23.284], [8.744, 2.631, 23.265], [10.036, 7.881, 23.632], [7.596, 0.884, 23.7], [9.992, 6.13, 21.677], [3.486, 6.126, 23.282], [4.739, 9.631, 21.701], [0.745, 7.879, 20.028], [1.93, 1.046, 18.183], [2.339, 7.875, 23.701], [9.252, 8.602, 17.58], [2.339, 4.376, 23.7], [4.782, 7.877, 23.658], [0.907, 0.876, 22.165], [5.897, 6.326, 17.965], [1.992, 7.776, 18.232], [0.907, 4.376, 22.162], [3.809, 8.209, 18.946], [2.339, 0.875, 23.705], [6.705, 4.406, 18.092], [8.744, 6.13, 23.265], [1.974, 4.389, 18.35], [4.141, 4.406, 18.494], [10.038, 4.378, 23.633], [8.694, 7.964, 19.862], [10.035, 0.88, 23.633], [4.782, 4.379, 23.658], [6.036, 7.821, 20.062], [4.74, 2.633, 21.701], [6.056, 0.974, 20.05], [2.694, 7.573, 16.352], [5.066, 9.673, 19.551], [2.629, 6.092, 19.329], [2.022, 2.624, 21.886], [7.406, 7.696, 18.297], [0.906, 7.877, 22.162], [8.743, 9.63, 23.265], [7.203, 1.142, 17.885], [7.266, 6.131, 21.886], [8.145, 2.996, 18.576], [8.871, 0.633, 18.946], [7.597, 7.88, 23.699], [6.152, 4.382, 22.183], [9.992, 9.63, 21.677], [3.763, 0.584, 18.992], [1.148, 9.637, 18.174], [6.83, 3.162, 13.68], [9.61, 9.445, 13.169], [4.684, 9.912, 15.796], [3.838, 0.907, 15.252], [7.932, 7.181, 16.115], [2.143, 3.951, 14.61], [3.188, 5.758, 11.89], [2.472, 1.211, 16.378], [4.821, 2.417, 15.174], [4.2, 6.302, 13.285], [9.632, 3.13, 12.846], [5.29, 6.823, 15.18], [8.272, 5.719, 18.593], [4.881, 3.82, 11.172], [4.22, 8.242, 15.444], [7.773, 3.597, 11.061], [6.368, 4.047, 12.121], [6.693, 4.272, 15.991], [6.986, 5.931, 14.739], [5.959, 5.685, 13.003], [0.539, 2.608, 17.973], [1.507, 6.227, 15.51]]}, "run_times": ["melt and quench of 2 cells with the learned potential PET-MAD, 64 runs (165 atoms): 4,170 to 7,216 s each on 4 vCPUs (AMD EPYC).", "r²SCAN relaxation, 128 runs (165 atoms): 129 to 1,462 s each on 16 vCPUs (AMD EPYC, Intel Xeon).", "HSE06 single point, 4 runs (165 atoms): 573 to 1,313 s each on 16 vCPUs (AMD EPYC, Intel Xeon)."]}